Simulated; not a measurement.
{"formula": "SrYBO4", "space_group": "P2_1/m", "property": "refractive index and optical absorption", "method": {"name": "r²SCAN by independent particles, moved to HSE06's gap, without excitons, local fields, phonons or spin–orbit coupling", "program": "dft", "known_error": "In our tests on 54 crystals with direct gaps over 1.2 eV, it missed the refractive index measured below the gap by 3% on average, while Abbe numbers were about a quarter too high, and absorption near the edge was often only half the measured."}, "notes": ["The onsets share the error of HSE06's gap. In our tests on 19 crystals other than halides to which it gave over 6 eV, HSE06 missed the measured gap, mostly an edge of absorption, by 0.65 eV on average, and was usually too narrow.", "Coordinates of k are in the reciprocal axes of the conventional cell.", "The remaining notes are on the crystal's structure and ground state.", "The gap in r²SCAN is typically 20 to 30% too narrow, by our tests."], "caution": "The crystal's structure or ground state is in some doubt; see the notes after the results.", "values": {"refractive_index_at_long_wavelengths": 1.82, "electronic_permittivity": 3.31, "refractive_index_at_589_nm": 1.84, "refractive_index_at_589_nm_by_polarisation": {"along b": 1.82, "at 47° from a": 1.84, "at 29° from c": 1.86}, "birefringence_at_long_wavelengths": 0.039, "birefringence_at_589_nm": 0.039, "abbe_number": 59, "onset_of_direct_absorption_at_1_per_μm_eV": 6.34, "onset_above_band_gap_eV": 0.21, "onset_of_direct_absorption_at_10_per_μm_eV": 7.35, "direct_absorption_at_589_nm_per_μm": 0, "efficiency_of_an_ideal_solar_cell_0.5_μm_thick_by_direct_absorption_percent": 0.0}, "structure": {"cell": {"a": 5.016, "b": 5.213, "c": 6.773, "beta": 108.11}, "sites": [["Sr", "2e", 0.2023, 0.25, 0.4256], ["Y", "2e", 0.2826, 0.25, 0.961], ["B", "2e", 0.714, 0.25, 0.8051], ["O", "2e", 0.8728, 0.25, 0.0358], ["O", "2e", 0.9048, 0.25, 0.6759], ["O", "4f", 0.4723, 0.5226, 0.2348]], "relaxed_in": "r²SCAN", "starting_structure": "a calculated one from the Alexandria database"}, "ground_state": {"method": "r²SCAN", "program": "dft", "energy_above_hull_meV_per_atom": 62, "magnetic_order": "none"}, "notes_on_the_results": {"notes": ["Every transition is moved up by 1.07 eV, which makes the least direct gap 6.24 eV, as in HSE06. The band gap in HSE06 is 6.13 eV, and without phonons nothing is absorbed between the two.", "The transition across r²SCAN's least direct gap, at a point near k = (0.29, 0, −0.01), is weak: its Kane energy 2|p|²/m is 0.14 eV, as a mean over polarisations. The first transition at that point whose mean Kane energy is 1 eV or more lies 0.29 eV higher.", "Some polarisation reaches 1 per μm at 6.27 eV, and at 7.09 eV all of them do, a spread of 0.81 eV. The first polarisation lies along b and the last perpendicular to the bc plane, 90° apart.", "Up to 13 eV, the mean ε₂, smoothed by 0.1 eV, has a peak of 4.8 at 9.8 eV.", "The remaining notes are on the crystal's structure and ground state.", "The crystal lies 62 meV per atom above another structure of this formula, one built by analogy with a form of CaYBO₄, in space group Pnma."]}, "run_times": {"this_property": ["HSE06 single point with band energies (14 atoms, 30 k-points, bands at 8 k-points): 11 s on 16 vCPUs (AMD EPYC).", "r²SCAN single point with independent-particle optics (14 atoms, 96 k-points, 48-point k-mesh for the optics, 107 bands, k·p interpolation between the k-points): 42 s on 4 vCPUs (AMD EPYC).", "r²SCAN single point with independent-particle optics (14 atoms, 96 k-points, 1 k-point for the optics, 46 empty bands): 18 s on 4 vCPUs (AMD EPYC).", "Together these used 6.9 vCPU-minutes."]}}